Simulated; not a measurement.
{"material": "monolayer GaS on PtTe", "family": "contacts to monolayer semiconductors", "design": {"channel": "GaS", "contact": "PtTe", "face": null}, "system": "monolayer GaS on PtTe", "channel": "GaS", "contact": "PtTe", "contact_structure": "rhombohedral", "contact_face": "(0001)", "method": "One unstrained sheet on a slab of the contact, relaxed in r²SCAN+rVV10 by our DFT code, with 0.1 eV of Gaussian smearing, from a structure that the learned potential PET-MAD had chosen and relaxed. The free sheet's HSE06 band edges, with spin–orbit shifts from r²SCAN in VASP, are placed by the electrostatic potential at the sheet's innermost atoms. The values are the cells' weighted mean.", "check_against_measurements": {"summary": "Against published spectra of 18 monolayers on clean conductors (such as those of Bruix et al.), hole barriers were 0.20 eV off (root mean square, and 0.64 at worst), and the change from one channel to another 0.13 eV off, while three monolayer transistors' electron barriers (Xing et al. and Liu et al.) were 0.16 to 0.63 eV under the calculated ones. The change from one contact to another is much less sure: in those spectra it was 0.23 eV off, no better than predicting no change (0.20), and in devices, mostly of thicker flakes that were calculated as one sheet, it was 0.34 eV off against 0.42, a gain that rests on one laboratory's series, with only 5 of 14 large calculated changes measured at half their size or more. One more measured contact gave no result, as its relaxation didn't settle. A later comparison, with one spectrum each of MoSSe, WSSe, PtTe₂, phosphorene, arsenene and PbI₂ (such as that of Sakano et al.), was worse: their hole barriers were 0.38 eV off (0.73 for phosphorene), and a change of channel 0.41 eV, against 0.73 for predicting none. Beyond those, only the dichalcogenides of Mo and W, PtSe₂, InSe and GaSe were compared. The other properties, the metallic compounds and most of the other contacts weren't.", "properties": {"electron barrier": {"bar": "missed, with an error of 0.23 eV in a change of contact in spectra, against 0.20 for predicting no change, though it met the bar in devices and, over all the spectra, for a change of channel", "least_change_taken_as_resolved": "0.45 eV"}, "hole barrier": {"bar": "missed, with an error of 0.23 eV in a change of contact in spectra, against 0.20 for predicting no change, though it met the bar in devices and, over all the spectra, for a change of channel", "least_change_taken_as_resolved": "0.45 eV"}}, "failed": {"a barrier's change between two contacts, against spectra": "an error in a change of 0.23 eV, against a bar of 0.40 and 0.20 for predicting no change, though it beat that against devices"}}, "limits": "This is an ideal, clean and static contact to an undoped sheet, unlike a metal that is evaporated straight onto one. The free sheet's edges are moved rigidly, which leaves out the contact's screening of the gap and the mixing of their states. Barriers read from transistors can be far lower. Only pure Fe, Co and Ni have spin, and no charge density wave is looked for, though a contact's free top layer can relax into one. The sheet can shift one thin slab's work function by up to about 0.3 eV.", "definitions": "The electron barrier is the sheet's conduction edge less the Fermi level, and the hole barrier the Fermi level less its valence edge. The spacing is between the two facing planes of atoms. The work of separation parts the two without letting either relax.", "free_sheet": {"structure": "GaSe type", "lattice_A": [3.576, 3.576], "ionisation_energy_eV": 6.808, "electron_affinity_eV": 3.534}, "values": {"electron_barrier_eV": 1.171, "hole_barrier_eV": 2.104, "work_function_of_slab_underside_eV": 4.779, "vacuum_level_change_on_adding_sheet_eV": -0.072, "rigid_work_of_separation_J_per_m2": 0.259, "spacing_between_outer_planes_A": 3.505}, "cells": [{"contact_thickness": "2 layers", "contact_strains": [0.0014, 0.0014], "area_A2": 177.19, "weight": 1, "values": {"electron_barrier_eV": 1.171, "hole_barrier_eV": 2.104, "work_function_of_slab_underside_eV": 4.779, "vacuum_level_change_on_adding_sheet_eV": -0.072, "rigid_work_of_separation_J_per_m2": 0.259, "spacing_between_outer_planes_A": 3.505}, "largest_force_eV_per_A": 0.005, "structure_from_learned_potential": {"cell_A": [[14.304, 0.0, 0.0], [-7.152, 12.387, 0.0], [0.0, 0.0, 32.888]], "symbols": ["Ga", "Ga", "S", "S", "Ga", "Ga", "S", "S", "Ga", "Ga", "S", "S", "Ga", "Ga", "S", "S", "Ga", "Ga", "S", "S", "Ga", "Ga", "S", "S", "Ga", "Ga", "S", "S", "Ga", "Ga", "S", "S", "Ga", "Ga", "S", "S", "Ga", "Ga", "S", "S", "Ga", "Ga", "S", "S", "Ga", "Ga", "S", "S", "Ga", "Ga", "S", "S", "Ga", "Ga", "S", "S", "Ga", "Ga", "S", "S", "Ga", "Ga", "S", "S", "Te", "Te", "Te", "Te", "Te", "Te", "Te", "Te", "Te", "Te", "Te", "Te", "Te", "Pt", "Pt", "Pt", "Pt", "Pt", "Pt", "Pt", "Pt", "Pt", "Pt", "Pt", "Pt", "Pt", "Pt", "Pt", "Pt", "Pt", "Pt", "Pt", "Pt", "Pt", "Pt", "Pt", "Pt", "Pt", "Pt", "Te", "Te", "Te", "Te", "Te", "Te", "Te", "Te", "Te", "Te", "Te", "Te", "Te", "Te", "Te", "Te", "Te", "Te", "Te", "Te", "Te", "Te", "Te", "Te", "Te", "Te", "Pt", "Pt", "Pt", "Pt", "Pt", "Pt", "Pt", "Pt", "Pt", "Pt", "Pt", "Pt", "Pt", "Pt", "Pt", "Pt", "Pt", "Pt", "Pt", "Pt", "Pt", "Pt", "Pt", "Pt", "Pt", "Pt", "Te", "Te", "Te", "Te", "Te", "Te", "Te", "Te", "Te", "Te", "Te", "Te", "Te"], "positions_A": [[7.072, 4.823, 24.753], [7.081, 4.822, 22.3], [7.065, 6.89, 25.829], [7.06, 6.884, 21.197], [5.28, 7.928, 24.751], [5.285, 7.932, 22.296], [5.262, 9.987, 25.844], [5.271, 10.009, 21.218], [3.482, 11.024, 24.752], [3.475, 11.031, 22.297], [3.48, 13.086, 25.843], [3.491, 13.104, 21.217], [1.698, 14.112, 24.753], [1.691, 14.114, 22.299], [1.707, 16.181, 25.829], [1.706, 16.173, 21.196], [10.641, 4.83, 24.745], [10.637, 4.838, 22.288], [10.637, 6.893, 25.826], [10.633, 6.9, 21.19], [8.848, 7.922, 24.747], [8.843, 7.921, 22.292], [8.837, 9.976, 25.854], [8.82, 10.009, 21.249], [7.052, 11.027, 24.787], [7.04, 11.034, 22.342], [7.046, 13.089, 25.88], [7.064, 13.118, 21.292], [5.268, 14.128, 24.782], [5.258, 14.144, 22.336], [5.271, 16.199, 25.848], [5.301, 16.206, 21.237], [14.226, 4.835, 24.785], [14.231, 4.844, 22.339], [14.222, 6.906, 25.842], [14.235, 6.891, 21.221], [12.431, 7.919, 24.749], [12.426, 7.914, 22.295], [12.431, 9.975, 25.85], [12.398, 9.986, 21.228], [10.634, 11.009, 24.795], [10.623, 10.998, 22.352], [10.644, 13.073, 25.888], [10.617, 13.077, 21.311], [8.852, 14.12, 24.834], [8.848, 14.124, 22.398], [8.86, 16.199, 25.883], [8.879, 16.176, 21.3], [17.808, 4.829, 24.794], [17.823, 4.831, 22.351], [17.802, 6.903, 25.848], [17.812, 6.875, 21.224], [16.015, 7.926, 24.754], [16.022, 7.928, 22.3], [16.007, 9.987, 25.839], [16.0, 9.986, 21.198], [14.215, 11.007, 24.76], [14.209, 10.997, 22.308], [14.228, 13.07, 25.852], [14.196, 13.064, 21.234], [12.432, 14.103, 24.801], [12.432, 14.094, 22.359], [12.447, 16.18, 25.861], [12.435, 16.147, 21.262], [0.006, -0.029, 17.801], [3.869, 0.97, 17.793], [1.072, 3.813, 17.798], [-1.658, 6.668, 17.832], [-4.372, 9.522, 17.828], [7.71, 1.924, 17.823], [4.935, 4.796, 17.816], [2.182, 7.636, 17.816], [-0.529, 10.496, 17.818], [11.538, 2.838, 17.826], [8.802, 5.723, 17.849], [6.052, 8.572, 17.826], [3.303, 11.422, 17.818], [5.496, 10.782, 16.572], [-4.932, 11.743, 16.589], [-0.565, 2.201, 16.586], [10.997, 5.074, 16.605], [8.26, 7.941, 16.602], [6.072, 0.328, 16.578], [3.291, 3.194, 16.585], [0.535, 6.044, 16.579], [-2.178, 8.897, 16.588], [9.898, 1.256, 16.579], [7.146, 4.146, 16.6], [4.385, 7.008, 16.577], [1.653, 9.851, 16.56], [1.65, 1.586, 15.1], [5.499, 2.559, 15.099], [2.739, 5.414, 15.088], [0.003, 8.263, 15.078], [-2.733, 11.122, 15.094], [9.344, 3.496, 15.106], [6.599, 6.369, 15.104], [3.847, 9.217, 15.069], [1.103, 12.074, 15.073], [-1.11, 4.439, 15.102], [-3.842, 7.306, 15.111], [7.712, 10.163, 15.098], [12.096, 0.623, 15.085], [0.004, -0.002, 13.849], [3.855, 0.961, 13.854], [1.094, 3.81, 13.853], [-1.651, 6.664, 13.852], [-4.387, 9.529, 13.857], [7.696, 1.919, 13.846], [4.949, 4.781, 13.853], [2.199, 7.628, 13.825], [-0.546, 10.484, 13.83], [11.542, 2.856, 13.853], [8.803, 5.725, 13.865], [6.06, 8.585, 13.842], [3.299, 11.438, 13.821], [5.501, 10.799, 10.982], [-4.951, 11.752, 10.982], [-0.55, 2.223, 10.982], [11.003, 5.082, 10.982], [8.252, 7.941, 10.982], [6.052, 0.318, 10.982], [3.301, 3.176, 10.982], [0.55, 6.035, 10.982], [-2.201, 8.894, 10.982], [9.903, 1.27, 10.982], [7.152, 4.129, 10.982], [4.401, 6.988, 10.982], [1.65, 9.846, 10.982], [3.851, 9.211, 9.726], [7.702, 10.164, 9.726], [12.103, 0.635, 9.726], [9.352, 3.494, 9.726], [6.602, 6.352, 9.726], [-2.751, 11.117, 9.726], [1.65, 1.588, 9.726], [-1.1, 4.447, 9.726], [-3.851, 7.305, 9.726], [1.1, 12.07, 9.726], [5.501, 2.541, 9.726], [2.751, 5.4, 9.726], [0.0, 8.258, 9.726], [0.0, 0.0, 8.233], [3.851, 0.953, 8.233], [1.1, 3.812, 8.233], [-1.65, 6.67, 8.233], [-4.401, 9.529, 8.233], [7.702, 1.906, 8.233], [4.951, 4.764, 8.233], [2.201, 7.623, 8.233], [-0.55, 10.482, 8.233], [11.553, 2.859, 8.233], [8.802, 5.717, 8.233], [6.052, 8.576, 8.233], [3.301, 11.434, 8.233], [5.501, 10.799, 7.0], [-4.951, 11.752, 7.0], [-0.55, 2.223, 7.0], [11.003, 5.082, 7.0], [8.252, 7.941, 7.0], [6.052, 0.318, 7.0], [3.301, 3.176, 7.0], [0.55, 6.035, 7.0], [-2.201, 8.894, 7.0], [9.903, 1.27, 7.0], [7.152, 4.129, 7.0], [4.401, 6.988, 7.0], [1.65, 9.846, 7.0]]}, "structure_after_dft": {"cell_A": [[14.304, 0.0, 0.0], [-7.152, 12.387, 0.0], [0.0, 0.0, 32.888]], "symbols": ["Ga", "Ga", "S", "S", "Ga", "Ga", "S", "S", "Ga", "Ga", "S", "S", "Ga", "Ga", "S", "S", "Ga", "Ga", "S", "S", "Ga", "Ga", "S", "S", "Ga", "Ga", "S", "S", "Ga", "Ga", "S", "S", "Ga", "Ga", "S", "S", "Ga", "Ga", "S", "S", "Ga", "Ga", "S", "S", "Ga", "Ga", "S", "S", "Ga", "Ga", "S", "S", "Ga", "Ga", "S", "S", "Ga", "Ga", "S", "S", "Ga", "Ga", "S", "S", "Te", "Te", "Te", "Te", "Te", "Te", "Te", "Te", "Te", "Te", "Te", "Te", "Te", "Pt", "Pt", "Pt", "Pt", "Pt", "Pt", "Pt", "Pt", "Pt", "Pt", "Pt", "Pt", "Pt", "Pt", "Pt", "Pt", "Pt", "Pt", "Pt", "Pt", "Pt", "Pt", "Pt", "Pt", "Pt", "Pt", "Te", "Te", "Te", "Te", "Te", "Te", "Te", "Te", "Te", "Te", "Te", "Te", "Te", "Te", "Te", "Te", "Te", "Te", "Te", "Te", "Te", "Te", "Te", "Te", "Te", "Te", "Pt", "Pt", "Pt", "Pt", "Pt", "Pt", "Pt", "Pt", "Pt", "Pt", "Pt", "Pt", "Pt", "Pt", "Pt", "Pt", "Pt", "Pt", "Pt", "Pt", "Pt", "Pt", "Pt", "Pt", "Pt", "Pt", "Te", "Te", "Te", "Te", "Te", "Te", "Te", "Te", "Te", "Te", "Te", "Te", "Te"], "positions_A": [[7.07, 4.823, 24.743], [7.075, 4.82, 22.302], [7.065, 6.889, 25.816], [7.059, 6.884, 21.217], [5.28, 7.929, 24.744], [5.284, 7.931, 22.303], [5.262, 9.988, 25.83], [5.272, 10.006, 21.236], [3.482, 11.026, 24.745], [3.478, 11.031, 22.304], [3.48, 13.086, 25.828], [3.494, 13.1, 21.232], [1.696, 14.113, 24.744], [1.694, 14.113, 22.303], [1.707, 16.181, 25.814], [1.705, 16.173, 21.215], [10.64, 4.831, 24.733], [10.64, 4.834, 22.291], [10.637, 6.892, 25.812], [10.636, 6.899, 21.21], [8.847, 7.923, 24.738], [8.844, 7.921, 22.296], [8.837, 9.976, 25.839], [8.825, 10.005, 21.259], [7.052, 11.028, 24.776], [7.045, 11.034, 22.343], [7.047, 13.089, 25.861], [7.067, 13.113, 21.296], [5.269, 14.129, 24.771], [5.265, 14.14, 22.336], [5.271, 16.198, 25.833], [5.301, 16.2, 21.248], [14.225, 4.835, 24.774], [14.232, 4.841, 22.34], [14.221, 6.905, 25.829], [14.234, 6.891, 21.236], [12.43, 7.919, 24.741], [12.428, 7.915, 22.3], [12.429, 9.975, 25.834], [12.404, 9.986, 21.244], [10.632, 11.01, 24.784], [10.624, 11.003, 22.352], [10.643, 13.073, 25.869], [10.622, 13.077, 21.312], [8.851, 14.121, 24.817], [8.851, 14.123, 22.392], [8.859, 16.197, 25.864], [8.877, 16.176, 21.303], [17.807, 4.828, 24.784], [17.819, 4.827, 22.352], [17.801, 6.902, 25.834], [17.809, 6.876, 21.241], [16.014, 7.925, 24.748], [16.021, 7.925, 22.308], [16.006, 9.987, 25.825], [16.002, 9.986, 21.22], [14.213, 11.008, 24.752], [14.209, 11.0, 22.313], [14.227, 13.07, 25.837], [14.201, 13.066, 21.248], [12.43, 14.105, 24.789], [12.431, 14.095, 22.358], [12.447, 16.179, 25.845], [12.433, 16.149, 21.269], [0.0, -0.027, 17.726], [3.867, 0.965, 17.718], [1.076, 3.813, 17.724], [-1.656, 6.67, 17.757], [-4.377, 9.523, 17.749], [7.709, 1.917, 17.75], [4.936, 4.791, 17.742], [2.183, 7.636, 17.743], [-0.529, 10.491, 17.743], [11.538, 2.838, 17.753], [8.8, 5.721, 17.774], [6.048, 8.572, 17.752], [3.3, 11.42, 17.744], [5.494, 10.785, 16.502], [-4.939, 11.746, 16.517], [-0.563, 2.207, 16.517], [10.998, 5.076, 16.537], [8.255, 7.942, 16.533], [6.068, 0.323, 16.507], [3.293, 3.19, 16.515], [0.539, 6.044, 16.509], [-2.183, 8.897, 16.517], [9.899, 1.256, 16.51], [7.147, 4.14, 16.532], [4.386, 7.003, 16.507], [1.653, 9.849, 16.489], [1.649, 1.586, 15.046], [5.498, 2.551, 15.047], [2.742, 5.405, 15.036], [0.001, 8.258, 15.026], [-2.741, 11.119, 15.04], [9.346, 3.493, 15.057], [6.599, 6.361, 15.054], [3.849, 9.212, 15.018], [1.1, 12.071, 15.022], [-1.108, 4.439, 15.051], [-3.846, 7.304, 15.061], [7.709, 10.162, 15.045], [12.099, 0.626, 15.034], [0.002, -0.003, 13.791], [3.852, 0.956, 13.792], [1.094, 3.808, 13.793], [-1.655, 6.661, 13.799], [-4.393, 9.524, 13.801], [7.695, 1.915, 13.794], [4.95, 4.773, 13.797], [2.199, 7.621, 13.777], [-0.551, 10.48, 13.78], [11.543, 2.856, 13.8], [8.802, 5.72, 13.813], [6.06, 8.579, 13.791], [3.299, 11.436, 13.775], [5.501, 10.799, 11.029], [-4.951, 11.752, 11.029], [-0.55, 2.223, 11.029], [11.003, 5.082, 11.029], [8.252, 7.941, 11.029], [6.052, 0.318, 11.029], [3.301, 3.176, 11.029], [0.55, 6.035, 11.029], [-2.201, 8.894, 11.029], [9.903, 1.27, 11.029], [7.152, 4.129, 11.029], [4.401, 6.988, 11.029], [1.65, 9.846, 11.029], [3.851, 9.211, 9.782], [7.702, 10.164, 9.782], [12.103, 0.635, 9.782], [9.352, 3.494, 9.782], [6.602, 6.352, 9.782], [-2.751, 11.117, 9.782], [1.65, 1.588, 9.782], [-1.1, 4.447, 9.782], [-3.851, 7.305, 9.782], [1.1, 12.07, 9.782], [5.501, 2.541, 9.782], [2.751, 5.4, 9.782], [0.0, 8.258, 9.782], [0.0, 0.0, 8.313], [3.851, 0.953, 8.313], [1.1, 3.812, 8.313], [-1.65, 6.67, 8.313], [-4.401, 9.529, 8.313], [7.702, 1.906, 8.313], [4.951, 4.764, 8.313], [2.201, 7.623, 8.313], [-0.55, 10.482, 8.313], [11.553, 2.859, 8.313], [8.802, 5.717, 8.313], [6.052, 8.576, 8.313], [3.301, 11.434, 8.313], [5.501, 10.799, 7.076], [-4.951, 11.752, 7.076], [-0.55, 2.223, 7.076], [11.003, 5.082, 7.076], [8.252, 7.941, 7.076], [6.052, 0.318, 7.076], [3.301, 3.176, 7.076], [0.55, 6.035, 7.076], [-2.201, 8.894, 7.076], [9.903, 1.27, 7.076], [7.152, 4.129, 7.076], [4.401, 6.988, 7.076], [1.65, 9.846, 7.076]]}}], "run_times": ["starting structure from the learned potential PET-MAD (168 atoms): 44 s on 16 vCPUs (Intel Xeon).", "r²SCAN+rVV10 relaxation in our DFT code (168 atoms): 1,312 s on 60 vCPUs (AMD EPYC).", "r²SCAN+rVV10 single point in our DFT code (168 atoms): 425 s on 60 vCPUs (AMD EPYC).", "r²SCAN+rVV10 single points on the whole and its two parts in our DFT code (168 atoms): 317 s on 60 vCPUs (Intel Xeon)."]}